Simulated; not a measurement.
{"material": "amorphous Ga₀.₈Zr₀.₂O₀.₉₇N₀.₄₂ on 4H-SiC", "family": "amorphous insulators on GaN and silicon carbide", "design": {"channel": "4H-SiC", "host": "Ga", "guest": "Zr", "share": 0.2, "nitrogen": 0.3}, "what": "one cell of amorphous Ga₀.₈Zr₀.₂O₀.₉₇N₀.₄₂", "formula": "Ga41Zr10N21O50", "method": "Quenched from the melt with the learned potential PET-MAD, which also gave the vibrations, and relaxed with its cell in r²SCAN (our DFT code). The gap with vibrations is from one snapshot, so its difference from the gap at rest is noisy. A gap is at Γ. It passes over one filled level for every 20 anions, and up to as many empty ones that are spread over fewer than ten atoms. The optical permittivity is from r²SCAN in VASP.", "check_against_measurements": {"summary": "Barriers for holes were compared with 18 photoemission values from three groups, mostly of simple oxides on GaN. A change of insulator within one group's values was 0.63 eV off, against 1.03 eV for predicting no change, but among the metal oxides alone it was hardly better than predicting no change. Barriers for electrons failed the same check (1.6 eV off, no better than no change), and oxynitrides, the interface's own dipole and the other properties are unchecked.", "properties": {"barrier for holes": {"bar": "missed, with an error in a change of 0.63 eV, where 0.5 was allowed and predicting no change gives 1.03", "least_change_taken_as_resolved": "0.65 eV"}}, "failed": {"barrier for electrons": "an error in a change of 1.63 eV, against a bar of 0.50 and 1.60 for predicting no change"}}, "known_limit": "Against 12 measured cases on GaN and SiC, ten of this method's conduction edges were within about 0.8 eV, as often high as low. MgO's was about 3 eV too low, and that of an oxide of Al and Ti 1.5 eV too high. So a change in the barrier for electrons between insulators was no better than predicting none.", "caveats": ["By our own rule, a cell is partly crystallised if its cations' strongest Bragg peak is over half a perfect crystal's. Glassy ones have 0.15 to 0.4 of it, and some lie between.", "The hybrid's gaps of these glasses can miss those of real films by about 2 eV either way. Silica's is 9.9 eV against a measured 8.9 (Afanas'ev and Stesmans, 2000), and MgO's barriers on GaN are 2.3 eV for holes and 0.1 for electrons, against a measured 1.2 and 2.8 (Supardan and colleagues, 2019)."], "quench_ps": 14.1, "partly_crystallised": false, "density_g_cm3": 5.162, "optical_permittivity_zz": 4.314, "gap_ev": {"r2scan": 2.544, "hse06": 3.466, "dielectric_dependent_pbe0": 4.038, "dielectric_dependent_pbe0_with_vibrations": 3.688}, "cations": {"Ga": {"anions_around": 4.195, "median_bond_angstrom": 1.919}, "Zr": {"anions_around": 6.3, "median_bond_angstrom": 2.164}}, "largest_force_left_ev_angstrom": 0.015, "structure_from_learned_potential": {"lattice_angstrom": [[11.601, 0.0, 0.0], [0.0, 11.601, 0.0], [0.0, 0.0, 11.601]], "sites_fractional": [["Ga", 0.5472, 0.7982, 0.3165], ["Ga", 0.0328, 0.6227, 0.3165], ["O", 0.0896, 0.3259, 0.897], ["Ga", 0.6822, 0.583, 0.4839], ["N", 0.3865, 0.8321, 0.3235], ["N", 0.3378, 0.2445, 0.8584], ["N", 0.9948, 0.8091, 0.5975], ["Ga", 0.914, 0.6899, 0.5129], ["Ga", 0.0222, 0.4484, 0.5511], ["N", 0.1547, 0.1978, 0.7165], ["Ga", 0.7543, 0.4487, 0.9281], ["N", 0.556, 0.9144, 0.9433], ["Ga", 0.9064, 0.9442, 0.5919], ["N", 0.0821, 0.3298, 0.4488], ["N", 0.7268, 0.4287, 0.094], ["N", 0.5938, 0.1019, 0.7804], ["Ga", 0.7212, 0.6597, 0.2205], ["Zr", 0.5449, 0.2672, 0.8517], ["N", 0.9736, 0.4156, 0.7027], ["Ga", 0.0571, 0.7653, 0.7399], ["O", 0.7935, 0.8739, 0.4854], ["O", 0.3163, 0.4191, 0.3693], ["O", 0.6567, 0.0998, 0.5101], ["O", 0.3025, 0.6658, 0.479], ["Zr", 0.6053, 0.0995, 0.3221], ["Ga", 0.4621, 0.4347, 0.5913], ["O", 0.3753, 0.7496, 0.823], ["O", 0.8621, 0.4071, 0.4773], ["Ga", 0.4628, 0.0319, 0.8626], ["O", 0.5043, 0.9765, 0.1896], ["O", 0.5086, 0.4042, 0.2156], ["Ga", 0.1591, 0.0886, 0.6016], ["Ga", 0.7387, 0.2613, 0.0797], ["Zr", 0.0651, 0.4847, 0.8615], ["O", 0.8155, 0.7568, 0.8843], ["Ga", 0.3644, 0.8957, 0.1772], ["O", 0.4379, 0.07, 0.6026], ["N", 0.7471, 0.2707, 0.6352], ["Ga", 0.0477, 0.169, 0.4229], ["Ga", 0.2716, 0.7241, 0.3348], ["O", 0.5878, 0.7209, 0.4642], ["O", 0.9761, 0.4815, 0.241], ["O", 0.0998, 0.0704, 0.9653], ["Ga", 0.5751, 0.0314, 0.0621], ["O", 0.77, 0.031, 0.3091], ["Ga", 0.803, 0.6585, 0.7509], ["O", 0.6692, 0.2693, 0.3527], ["Ga", 0.5668, 0.1684, 0.626], ["O", 0.8841, 0.1798, 0.0992], ["O", 0.3478, 0.5351, 0.1133], ["N", 0.5709, 0.4677, 0.4841], ["N", 0.4544, 0.5826, 0.6717], ["Zr", 0.3797, 0.0078, 0.4574], ["Ga", 0.2656, 0.3288, 0.7411], ["O", 0.2337, 0.9521, 0.5775], ["Ga", 0.9538, 0.3704, 0.351], ["O", 0.0584, 0.0892, 0.2895], ["O", 0.2176, 0.9654, 0.1681], ["O", 0.5595, 0.6582, 0.1975], ["Ga", 0.7718, 0.2561, 0.4764], ["Ga", 0.3464, 0.4056, 0.2216], ["Ga", 0.213, 0.1321, 0.8589], ["O", 0.7094, 0.287, 0.9178], ["Ga", 0.3669, 0.2748, 0.0133], ["N", 0.3013, 0.9875, 0.8522], ["Ga", 0.8997, 0.0917, 0.236], ["Ga", 0.934, 0.0997, 0.96], ["O", 0.7239, 0.5408, 0.3276], ["O", 0.4795, 0.142, 0.9874], ["O", 0.6975, 0.8107, 0.2594], ["O", 0.9135, 0.5004, 0.9666], ["N", 0.7788, 0.9774, 0.6895], ["O", 0.1424, 0.8203, 0.379], ["O", 0.905, 0.7197, 0.3508], ["N", 0.0542, 0.5952, 0.4805], ["O", 0.0682, 0.8063, 0.0888], ["N", 0.3251, 0.7924, 0.0523], ["O", 0.8934, 0.2193, 0.3573], ["O", 0.5116, 0.3125, 0.6868], ["O", 0.6548, 0.7679, 0.7217], ["Zr", 0.9643, 0.716, 0.9834], ["Ga", 0.8047, 0.428, 0.6627], ["N", 0.8025, 0.604, 0.5923], ["Zr", 0.7233, 0.9032, 0.8526], ["Ga", 0.7794, 0.14, 0.7322], ["Ga", 0.4629, 0.7723, 0.9598], ["O", 0.4909, 0.3796, 0.9788], ["O", 0.5592, 0.9419, 0.4125], ["Zr", 0.5253, 0.5279, 0.0787], ["Zr", 0.3229, 0.8762, 0.7099], ["O", 0.0586, 0.8411, 0.8778], ["O", 0.1754, 0.6381, 0.2387], ["O", 0.6493, 0.1479, 0.1437], ["O", 0.454, 0.8457, 0.5962], ["O", 0.0044, 0.0686, 0.5454], ["O", 0.9398, 0.9255, 0.2261], ["O", 0.2255, 0.1482, 0.4638], ["O", 0.9731, 0.6406, 0.7985], ["O", 0.1187, 0.6093, 0.9857], ["Ga", 0.2454, 0.3142, 0.4549], ["Ga", 0.2384, 0.6503, 0.0865], ["O", 0.822, 0.9831, 0.9628], ["N", 0.9058, 0.1655, 0.821], ["Ga", 0.0101, 0.2645, 0.7629], ["N", 0.7171, 0.516, 0.7872], ["Ga", 0.6028, 0.4157, 0.3382], ["O", 0.44, 0.1334, 0.3667], ["Ga", 0.1463, 0.7311, 0.5292], ["Ga", 0.8699, 0.4981, 0.1237], ["Ga", 0.3102, 0.6187, 0.7445], ["Ga", 0.5759, 0.621, 0.7818], ["N", 0.5477, 0.6344, 0.9399], ["N", 0.2066, 0.7318, 0.6834], ["O", 0.2317, 0.4867, 0.787], ["O", 0.8492, 0.6592, 0.1212], ["O", 0.3132, 0.3673, 0.593], ["Ga", 0.8264, 0.8732, 0.3248], ["Zr", 0.1748, 0.9094, 0.9972], ["O", 0.2884, 0.2863, 0.1412], ["Ga", 0.4484, 0.6892, 0.5431], ["Ga", 0.0943, 0.9303, 0.2669], ["Zr", 0.6413, 0.9069, 0.5691]]}, "structure_after_r2scan": {"lattice_angstrom": [[11.429, -0.073, 0.001], [-0.073, 11.432, 0.261], [0.001, 0.261, 11.985]], "sites_fractional": [["Ga", 0.5473, 0.8243, 0.3248], ["Ga", 0.031, 0.6282, 0.3197], ["O", 0.0759, 0.3235, 0.9], ["Ga", 0.6794, 0.5859, 0.4802], ["N", 0.3854, 0.8287, 0.3226], ["N", 0.338, 0.2443, 0.861], ["N", 0.9942, 0.8071, 0.5976], ["Ga", 0.9136, 0.6896, 0.5132], ["Ga", 0.0153, 0.4456, 0.5513], ["N", 0.156, 0.1995, 0.7192], ["Ga", 0.7543, 0.452, 0.9299], ["N", 0.5589, 0.9072, 0.9474], ["Ga", 0.9071, 0.9449, 0.5907], ["N", 0.0805, 0.3339, 0.4514], ["N", 0.7256, 0.4254, 0.0903], ["N", 0.5954, 0.1019, 0.7801], ["Ga", 0.7129, 0.6656, 0.2145], ["Zr", 0.5465, 0.2654, 0.8551], ["N", 0.9704, 0.4149, 0.701], ["Ga", 0.0575, 0.7643, 0.738], ["O", 0.7957, 0.8775, 0.4839], ["O", 0.3132, 0.4216, 0.3572], ["O", 0.6667, 0.1071, 0.5078], ["O", 0.3031, 0.6646, 0.4852], ["Zr", 0.6089, 0.1106, 0.3196], ["Ga", 0.4629, 0.4417, 0.5956], ["O", 0.3738, 0.7455, 0.826], ["O", 0.8588, 0.4056, 0.474], ["Ga", 0.4662, 0.0243, 0.8654], ["O", 0.5102, 0.9631, 0.1907], ["O", 0.5091, 0.3967, 0.218], ["Ga", 0.1588, 0.0972, 0.6051], ["Ga", 0.7408, 0.2584, 0.076], ["Zr", 0.0651, 0.4853, 0.8624], ["O", 0.8135, 0.7518, 0.878], ["Ga", 0.3642, 0.8852, 0.1756], ["O", 0.4439, 0.0995, 0.5898], ["N", 0.741, 0.271, 0.6355], ["Ga", 0.0503, 0.172, 0.422], ["Ga", 0.2726, 0.7166, 0.3406], ["O", 0.5888, 0.7304, 0.4698], ["O", 0.971, 0.49, 0.2434], ["O", 0.1012, 0.0647, 0.9634], ["Ga", 0.579, 0.022, 0.0644], ["O", 0.7721, 0.0327, 0.3063], ["Ga", 0.802, 0.6597, 0.7443], ["O", 0.6716, 0.2764, 0.3532], ["Ga", 0.5788, 0.1825, 0.6287], ["O", 0.887, 0.1744, 0.0951], ["O", 0.3436, 0.5217, 0.11], ["N", 0.5667, 0.4666, 0.4833], ["N", 0.4555, 0.5871, 0.6715], ["Zr", 0.38, 0.0243, 0.4636], ["Ga", 0.2705, 0.3285, 0.7395], ["O", 0.2348, 0.9601, 0.5851], ["Ga", 0.9526, 0.3755, 0.353], ["O", 0.0683, 0.0929, 0.2958], ["O", 0.2156, 0.9554, 0.1626], ["O", 0.5615, 0.6538, 0.1699], ["Ga", 0.7693, 0.2557, 0.4792], ["Ga", 0.3451, 0.3891, 0.218], ["Ga", 0.2158, 0.1261, 0.8563], ["O", 0.7138, 0.2865, 0.919], ["Ga", 0.3664, 0.2645, 0.0126], ["N", 0.303, 0.9825, 0.8483], ["Ga", 0.907, 0.0963, 0.2364], ["Ga", 0.9336, 0.0955, 0.9605], ["O", 0.7142, 0.5483, 0.3274], ["O", 0.4799, 0.1303, 0.9855], ["O", 0.6947, 0.8115, 0.2666], ["O", 0.9136, 0.5094, 0.9719], ["N", 0.7792, 0.975, 0.6872], ["O", 0.145, 0.8192, 0.3819], ["O", 0.9028, 0.7229, 0.3551], ["N", 0.0529, 0.5962, 0.4802], ["O", 0.0574, 0.7991, 0.0805], ["N", 0.326, 0.7861, 0.0534], ["O", 0.8972, 0.221, 0.3522], ["O", 0.5118, 0.3231, 0.6982], ["O", 0.6552, 0.7682, 0.7198], ["Zr", 0.9597, 0.7092, 0.9773], ["Ga", 0.7992, 0.4294, 0.6684], ["N", 0.7977, 0.601, 0.5915], ["Zr", 0.7221, 0.8998, 0.8517], ["Ga", 0.779, 0.1357, 0.7337], ["Ga", 0.463, 0.7622, 0.9621], ["O", 0.4958, 0.367, 0.9834], ["O", 0.5584, 0.9549, 0.4179], ["Zr", 0.5257, 0.518, 0.0756], ["Zr", 0.3216, 0.875, 0.7133], ["O", 0.0633, 0.8355, 0.8717], ["O", 0.1748, 0.6417, 0.2409], ["O", 0.6472, 0.1452, 0.1423], ["O", 0.4543, 0.8574, 0.5989], ["O", 0.004, 0.0748, 0.5473], ["O", 0.9467, 0.9294, 0.2286], ["O", 0.2293, 0.1571, 0.4696], ["O", 0.97, 0.6368, 0.7947], ["O", 0.1222, 0.605, 0.9835], ["Ga", 0.2453, 0.3268, 0.4586], ["Ga", 0.2371, 0.6415, 0.0902], ["O", 0.8203, 0.9749, 0.9613], ["N", 0.9057, 0.1577, 0.8206], ["Ga", 0.0093, 0.2644, 0.7651], ["N", 0.717, 0.5148, 0.7885], ["Ga", 0.5955, 0.4212, 0.3405], ["O", 0.4385, 0.1378, 0.3517], ["Ga", 0.1477, 0.7305, 0.5314], ["Ga", 0.8654, 0.5014, 0.126], ["Ga", 0.3121, 0.6174, 0.7467], ["Ga", 0.5746, 0.619, 0.7821], ["N", 0.5461, 0.6241, 0.9341], ["N", 0.2072, 0.7298, 0.6817], ["O", 0.2315, 0.4822, 0.7889], ["O", 0.8423, 0.6631, 0.1191], ["O", 0.3108, 0.3756, 0.5929], ["Ga", 0.8287, 0.8749, 0.3256], ["Zr", 0.172, 0.9003, 0.9972], ["O", 0.291, 0.2693, 0.1394], ["Ga", 0.4483, 0.6991, 0.5467], ["Ga", 0.1021, 0.935, 0.2721], ["Zr", 0.6474, 0.909, 0.5687]]}, "run_times": ["r²SCAN and HSE06 on the channel's crystal in our DFT code (8 atoms): 8 s on 16 vCPUs (Intel Xeon).", "melt, quench and vibrations of the glass with PET-MAD, 6 runs (122 atoms): 2,583 to 2,715 s each on 4 vCPUs (AMD EPYC).", "r²SCAN relaxation of the glass in our DFT code, 6 runs (122 atoms): 161 to 732 s each on 16 vCPUs (AMD EPYC, Intel Xeon).", "levels of the glass in our DFT code, once with HSE06 and twice with dielectric-dependent PBE0, 6 runs (122 atoms): 351 to 738 s each on 16 vCPUs (AMD EPYC, Intel Xeon).", "melt and quench of the insulator on the channel with PET-MAD, 10 runs (298 atoms): 1,247 to 2,070 s each on 16 vCPUs (AMD EPYC, Intel Xeon).", "r²SCAN relaxation of the stack in our DFT code, 10 runs (394 atoms): 254 to 827 s each on 16 vCPUs (AMD EPYC, Intel Xeon)."]}